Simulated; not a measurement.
{"formula": "Ba4AgAuO6", "space_group": "Cmcm", "property": "surface energy and band edges", "of": {"face": "(1 1 0)", "termination": "Ag, with O at 0.83 Å and 2 Ba at 1.28 Å beneath it as cut"}, "method": {"name": "r²SCAN on a slab, with HSE06 for the band edges that are marked so", "program": "dft", "known_error": "In our tests on ten faces, ionisation energies were on average 0.4 eV off in HSE06 and 0.8 in r²SCAN, and up to 1.1 and 1.7 too low (MgO), and seven faces' affinities 0.3 and 0.4 eV off on average, and up to 0.9 and 1.2; the surface energy is untested."}, "notes": ["The band edges are the crystal's own, and leave out the face's states in the gap.", "The cut isn't flat, but goes round some atoms.", "The cut breaks 14.5 Ba–O (2.67 to 3.09 Å) and 2.4 Ag–O (2.12 Å) bonds per nm², for the two new faces together.", "The slab is bare and stoichiometric. A learned potential (PET-OMat) chose its cut and starting positions, from which r²SCAN relaxed it, with its middle held. A reconstruction may have been missed.", "The values leave out spin–orbit coupling.", "The remaining notes are on the crystal's structure and ground state.", "r²SCAN puts Cu's and Ag's filled d levels too high, so such a compound's gap is typically 0.8 to 1.5 eV too narrow, and can close."], "structure": {"cell": {"a": 13.258, "b": 5.807, "c": 11.431}, "sites": [["Ag", "4c", 0, 0.4052, 0.25], ["Ba", "8e", 0.3536, 0, 0], ["Ba", "8g", 0.1457, 0.9338, 0.25], ["Au", "4a", 0, 0, 0], ["O", "8e", 0.1538, 0, 0], ["O", "8f", 0, 0.27, 0.6089], ["O", "8g", 0.1598, 0.4022, 0.25]], "relaxed_in": "r²SCAN", "starting_structure": "a measured one from the Crystallography Open Database", "slab": {"atoms": 72, "thickness_A": 16.0, "surface_cell": {"a": 7.24, "b": 11.43, "gamma": 90.0}}}, "values": {"surface_energy_J_per_m2": 0.77, "ionisation_energy_eV": 3.54, "electron_affinity_eV": 1.33, "ionisation_energy_hse06_eV": 3.93, "electron_affinity_hse06_eV": 0.87, "gap_at_face_eV": 1.87, "empty_surface_states_below_conduction_bottom_eV": 0.34, "tensile_surface_stress_averaged_over_directions_N_per_m": 1.0, "outer_atoms_move_out_from_slab_middle_A": {"Ag": -0.26}}, "ground_state": {"method": "r²SCAN", "program": "dft", "energy_above_hull_meV_per_atom": 0, "magnetic_order": "none"}, "run_times": {"this_property": ["The learned potential PET-OMat, first guess at the structure, which DFT may not use (24 atoms): 7 s on 4 vCPUs (Intel Xeon).", "The learned potential PET-OMat, screening and relaxations of candidate slabs, 5 runs: from 84 s (at most 128 atoms, 1 face) to 8.7 min (at most 128 atoms, 15 faces) on 16 vCPUs (AMD EPYC), summing to 21 min.", "r²SCAN relaxation in a fixed cell, 2 runs (48 atoms, 6 k-points, cell with vacuum, 5 steps): 1.8 to 2.8 min each on 4 vCPUs (Intel Xeon).", "r²SCAN relaxation in a fixed cell, 2 runs (72 atoms, 6 k-points, cell with vacuum): 60 s (6 steps) and 61 s (5 steps) on 16 vCPUs (Intel Xeon).", "r²SCAN single point, 8 runs: from 28 s (24 atoms, 32 k-points) to 3.7 min (24 atoms, 600 k-points) on 4 vCPUs, summing to 11 min.", "r²SCAN single point, 8 runs: from 29 s (48 atoms, 4 k-points, cell with vacuum) to 9.7 min (72 atoms, 40 k-points, cell with vacuum) on 16 vCPUs (Intel Xeon), summing to 21 min.", "r²SCAN single point with band energies, 2 runs (72 atoms, cell with vacuum): 71 s (8 k-points, bands at 18 k-points) and 92 s (6 k-points, bands at 14 k-points) on 16 vCPUs (Intel Xeon).", "r²SCAN single point with band energies, 2 runs (24 atoms, 24 k-points, bands at 1 k-point): 32 to 33 s each on 4 vCPUs (Intel Xeon).", "HSE06 single point with band energies (24 atoms, 24 k-points, bands at 5 k-points): 44 s on 16 vCPUs (AMD EPYC).", "HSE06 single point, 2 runs (48 atoms, cell with vacuum): 72 s (4 k-points) and 1.8 min (6 k-points) on 16 vCPUs.", "Together these used 14 vCPU-hours.", "These runs were for 4 cuts of its faces together."]}}